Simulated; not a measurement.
{"formula": "CdIn2Se4", "space_group": "I-42m", "property": "band gap under pressure", "method": {"name": "r²SCAN+rVV10, from cells of slightly less and more volume with the shape and atoms relaxed, at 0 K", "program": "dft", "known_error": "In our tests of r²SCAN on nine mostly stiff crystals without moments, the gap's dE/d ln V was on average 1.0 eV from the measured one and its dE/dP 7 meV per GPa, though a soft crystal's error per GPa can be many times that."}, "notes": ["The remaining notes are on the crystal's structure and ground state.", "The gap in r²SCAN+rVV10 is typically 20 to 30% too narrow, by our tests."], "caution": "Some of these results are doubtful; see the notes after them.", "values": {"gap_slope_with_pressure_meV_per_GPa": 12.0, "gap_slope_with_log_volume_eV": -0.42, "least_direct_gap_slope_with_log_volume_eV": -0.42, "hydrostatic_bulk_modulus_GPa": 34.9}, "structure": {"cell": {"a": 5.789, "c": 11.852}, "sites": [["Cd", "2a", 0, 0, 0], ["In", "4d", 0, 0.5, 0.25], ["Se", "8i", 0.2226, 0.2226, 0.3845]], "relaxed_in": "r²SCAN+rVV10", "starting_structure": "a calculated one from the Materials Project"}, "ground_state": {"method": "r²SCAN+rVV10", "program": "dft", "energy_above_hull_meV_per_atom": 0, "band_gap_eV": 1.2, "magnetic_order": "none"}, "notes_on_the_results": {"notes": ["With 2% less and more volume (steps of 0.02 in ln V), and the shape and atoms relaxed, the pressure changes by +0.74 and −0.66 GPa, which is a bulk modulus of 34.9 GPa. Each 1% of volume changes a by 0.26% and c by 0.49%.", "The r²SCAN+rVV10 gap changes by +8 meV when squeezed and by −9 meV when stretched, so dE/d ln V is −0.42 eV and dE/dP is 12.0 meV per GPa.", "The gap stays direct, so the least direct gap has nearly the same slope.", "A slope of under 1 eV in the volume is within the method's error, so even its sign is unsure."]}, "run_times": {"this_property": ["r²SCAN+rVV10 relaxation in a fixed cell, 5 runs (7 atoms, 200 k-points): from 7 s to 11 s (both of those: 1 step) on 16 vCPUs (AMD EPYC), summing to 46 s.", "r²SCAN+rVV10 single point with band energies, 3 runs (7 atoms, 75 k-points, bands at 37 k-points): 13 to 14 s each on 4 vCPUs (AMD EPYC), summing to 40 s.", "Together these used 15 vCPU-minutes."]}}